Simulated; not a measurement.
{"formula": "TlBr", "space_group": "Pm-3m", "property": "the elastic constants, and the bulk, shear and Young's moduli", "method": {"name": "small strains, starting from the crystal as relaxed in AM05", "program": "VASP 6.6.1", "run_in": "AM05", "as_run": ["VASP strained the relaxed crystal, in AM05."], "in_general": "The cell is strained slightly along each independent direction, its atoms are relaxed, and the elastic constants are read from the stresses, in the ground state's own method and magnetic order. The moduli are Hill's means for a dense polycrystal at 0 K. They say how a perfect crystal gives at first, and nothing of when it yields or breaks. Our DFT code, VASP or ABINIT gives the forces and stresses, and our own scripts fit the constants to them. Outside our DFT code they also relax the atoms, and they correct VASP's stress for its cutoff."}, "notes": ["VASP strained the relaxed crystal, in AM05."], "structure": {"cell": {"a": 3.969}, "sites": [["Tl", "1a", 0, 0, 0], ["Br", "1b", 0.5, 0.5, 0.5]], "relaxed_in": "AM05", "starting_structure": "a measured one from the Crystallography Open Database"}, "values": {"bulk_modulus_in_GPa": 22, "shear_modulus_in_GPa": 9, "Young's_modulus_in_GPa": 24}, "notes_on_the_results": {"notes": ["Elastic constants in GPa (atoms relaxed under strains of about 1%): C₁₁ = 38.2, C₁₂ = 13.3, C₄₄ = 7.2.", "A polycrystal, by Hill's mean: bulk modulus 21.6 GPa, shear modulus 9.0 GPa, Young's modulus 23.6 GPa, Poisson's ratio 0.32."]}, "run_times": {"this_calculation": ["The learned potential PET-OMat, finite-difference Hessian to precondition DFT's relaxation, 2 runs (2 atoms): 1 s each on 4 vCPUs (AMD EPYC).", "VASP, AM05 relaxation in a fixed cell for the elastic constants, 2 runs (2 atoms, 250 k-points, 1 step): 15 s each on 16 vCPUs (AMD EPYC).", "Together these used 8.1 vCPU-minutes."]}}